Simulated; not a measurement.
{"formula": "C28H18Eu2N4O16S2", "space_group": "P-1", "property": "relaxed structure and formation energy", "method": {"name": "r²SCAN+rVV10", "program": "dft", "known_error": "On molecular and organic crystals with hydrogen in our tests, none with a Hubbard U, it put 14 formation energies 0.1 eV per atom below their measured enthalpies, and made volumes 5% too small, on average. Its competing phases and elements may have used any of our builds. Put on one zero, their energies agreed within 0.13 meV per atom in nine of ten, but about one magnetic run in fifty ended in another state."}, "notes": ["The hull is built from a list of measured and predicted phases of these elements, in the same method. Most of those were relaxed by a learned potential and then loosely by DFT, which in a few left the potential's cell as it was.", "The formula unit of a net moment is EuC₁₄O₈N₂H₉S.", "The states at the Fermi level are averaged over about 0.1 eV.", "The formation energy leaves out zero-point energy, which matters with so much hydrogen, and in our tests those of compounds rich in N–H bonds lay 0.06 to 0.19 eV per atom below their measured enthalpies.", "An organic compound can lie far above the hull and still keep, since its bonds change only over high barriers.", "The groups are judged by their atoms' distances, and leave out bonds to metals.", "A label such as N1 counts that element's sites, in the structure's order.", "Our list of phases has no other structure of this formula, so none was compared.", "r²SCAN can make the volume of a compound of divalent Eu 5% too small. It also binds trivalent Eu too weakly, by about 0.6 eV for each Eu atom beyond its usual error, in our test against measurement."], "caution": "Some of these results are doubtful; see the notes after them.", "structure": {"cell": {"a": 7.493, "b": 9.514, "c": 10.107, "alpha": 100.18, "beta": 98.62, "gamma": 93.82}, "sites": [["N", "2i", 0.076, 0.2547, 0.327], ["N", "2i", 0.2015, 0.6807, 0.727], ["H", "2i", 0.0305, 0.7965, 0.014], ["H", "2i", 0.1514, 0.9006, 0.7407], ["H", "2i", 0.2603, 0.3802, 0.6923], ["H", "2i", 0.3406, 0.6949, 0.7484], ["H", "2i", 0.312, 0.6882, 0.0824], ["H", "2i", 0.3668, 0.476, 0.4155], ["H", "2i", 0.373, 0.0822, 0.6971], ["H", "2i", 0.469, 0.4753, 0.1196], ["H", "2i", 0.4901, 0.0938, 0.8417], ["Eu", "2i", 0.3118, 0.0861, 0.381], ["C", "2i", 0.0231, 0.6911, 0.368], ["C", "2i", 0.0266, 0.159, 0.6336], ["C", "2i", 0.0435, 0.3092, 0.0059], ["C", "2i", 0.0489, 0.5695, 0.0146], ["C", "2i", 0.0903, 0.5554, 0.6871], ["C", "2i", 0.0969, 0.7895, 0.7164], ["C", "2i", 0.0851, 0.4028, 0.3452], ["C", "2i", 0.1243, 0.4126, 0.6735], ["C", "2i", 0.2021, 0.6504, 0.398], ["C", "2i", 0.2263, 0.328, 0.0543], ["C", "2i", 0.2315, 0.5058, 0.388], ["C", "2i", 0.2376, 0.583, 0.0611], ["C", "2i", 0.3249, 0.4644, 0.0807], ["C", "2i", 0.3669, 0.7518, 0.453], ["O", "2i", 0.0613, 0.9196, 0.3055], ["O", "2i", 0.1659, 0.1222, 0.5847], ["O", "2i", 0.2221, 0.062, 0.0978], ["O", "2i", 0.3564, 0.8853, 0.4967], ["O", "2i", 0.4385, 0.2436, 0.2416], ["O", "2i", 0.4823, 0.1645, 0.0092], ["O", "2i", 0.4919, 0.0675, 0.7438], ["O", "2i", 0.4797, 0.2959, 0.5352], ["S", "2i", 0.3474, 0.1856, 0.0983]], "relaxed_in": "r²SCAN+rVV10", "before_relaxation": {"source": "a measured one from the Crystallography Open Database", "space_group": "P-1", "cell": {"a": 7.43, "b": 9.591, "c": 10.315, "alpha": 98.58, "beta": 96.63, "gamma": 93.82}, "sites": [["N", "2i", 0.083, 0.2625, 0.3331], ["N", "2i", 0.1936, 0.6714, 0.7232], ["H", "2i", 0.04, 0.7769, 0.0149], ["H", "2i", 0.133, 0.874, 0.7281], ["H", "2i", 0.2356, 0.3807, 0.6927], ["H", "2i", 0.3081, 0.6788, 0.7508], ["H", "2i", 0.3108, 0.668, 0.0701], ["H", "2i", 0.3511, 0.4851, 0.4132], ["H", "2i", 0.368, 0.081, 0.723], ["H", "2i", 0.4164, 0.4568, 0.1075], ["H", "2i", 0.473, 0.092, 0.822], ["Eu", "2i", 0.3141, 0.0889, 0.3774], ["C", "2i", 0.025, 0.6951, 0.3694], ["C", "2i", 0.0263, 0.155, 0.6282], ["C", "2i", 0.0282, 0.3101, 0.0042], ["C", "2i", 0.0555, 0.5636, 0.0162], ["C", "2i", 0.0842, 0.5484, 0.6851], ["C", "2i", 0.0883, 0.7793, 0.7093], ["C", "2i", 0.0901, 0.4105, 0.3493], ["C", "2i", 0.1183, 0.4065, 0.6728], ["C", "2i", 0.2051, 0.6552, 0.401], ["C", "2i", 0.2081, 0.3174, 0.0517], ["C", "2i", 0.2349, 0.5121, 0.3915], ["C", "2i", 0.238, 0.583, 0.0567], ["C", "2i", 0.294, 0.4533, 0.0738], ["C", "2i", 0.3699, 0.7543, 0.4589], ["O", "2i", 0.0641, 0.9284, 0.3157], ["O", "2i", 0.1683, 0.1231, 0.578], ["O", "2i", 0.2319, 0.0626, 0.1158], ["O", "2i", 0.3604, 0.8872, 0.4909], ["O", "2i", 0.4415, 0.2481, 0.2294], ["O", "2i", 0.4672, 0.1634, 0.0006], ["O", "2i", 0.4773, 0.0555, 0.7403], ["O", "2i", 0.4811, 0.2957, 0.5177], ["S", "2i", 0.3452, 0.1863, 0.0982]]}}, "values": {"formation_energy_eV_per_atom": -0.645, "energy_above_hull_meV_per_atom": 177, "cohesive_energy_eV_per_atom": 5.41, "band_gap_eV": 0.0, "states_at_fermi_level_per_eV_per_atom": 0.13, "unenhanced_sommerfeld_coefficient_mJ_per_K2_per_mol_of_atoms": 0.32, "density_g_per_cm3": 2.46, "volume_Å3_per_atom": 9.97, "magnetic_order": "ferromagnetic", "kind_of_order_is_decided_in_this_method": false, "net_moment_μB_per_formula_unit": 6.01, "covalent_groups_of_non_metals_per_formula_unit": {"C9H4N2O4": 2, "C10H6O6S2": 1, "H2O": 2}, "dimensions_of_bonding": 3, "is_polar": false, "nearest_neighbours_Å": {"H–O": 0.98, "N–H": 1.03, "H–C": 1.08, "C–O": 1.26, "N–C": 1.32, "C–C": 1.37, "O–S": 1.45, "Eu–O": 2.32}, "neighbours": {"N1": "2 C at 1.32 and 1.38 Å (105° apart) and 1 Eu at 2.53 Å", "N2": "1 H at 1.03 Å and 2 C at 1.35 and 1.37 Å (C–N–C 107°)", "H1, H2, H3, H5, H6 and H8": "1 C at 1.08 to 1.09 Å", "H4": "1 N at 1.03 Å, facing 1 O at 1.70 Å (N–H···O 164°)", "H7": "1 O at 0.98 Å, facing 1 O at 1.88 Å (O–H···O 170°)", "H9": "1 O at 0.98 Å, facing 1 O at 1.72 Å (O–H···O 172°)", "Eu": "8 O at 2.32 to 2.81 Å and 1 N at 2.53 Å", "C1, C4 and C9": "3 C at 1.39 to 1.50 Å", "C2 and C14": "2 O at 1.26 to 1.28 Å (119 to 123° apart) and 1 C at 1.49 to 1.50 Å", "C3, C8, C11, C12 and C13": "1 H at 1.08 to 1.09 Å and 2 C at 1.37 to 1.42 Å (C–C–C 118 to 120°)", "C5 and C7": "1 N at 1.37 to 1.38 Å and 2 C at 1.38 to 1.41 Å", "C6": "1 H at 1.08 Å and 2 N at 1.32 and 1.35 Å (N–C–N 113°)", "C10": "2 C at 1.37 and 1.41 Å (122° apart) and 1 S at 1.76 Å", "O1, O2 and O8": "1 C at 1.26 Å and 1 Eu at 2.32 to 2.45 Å", "O3": "1 S at 1.45 Å and 1 Eu at 2.81 Å", "O4": "1 C at 1.28 Å and 2 Eu at 2.43 and 2.58 Å", "O5": "1 S at 1.50 Å and 1 Eu at 2.47 Å", "O6": "1 S at 1.45 Å", "O7": "2 H at 0.98 Å (107° apart) and 1 Eu at 2.47 Å", "S": "3 O (2 at 1.45 and 1 at 1.50 Å) and 1 C at 1.76 Å"}, "shortest_distances_of_other_pairs_Å": {"Eu–C": 2.89}, "lowest_mixture_of_other_formulas": [{"formula": "C", "share_of_atoms": 0.364}, {"formula": "(NH4)2SO4", "space_group": "Pna2_1", "share_of_atoms": 0.321, "formation_energy_eV_per_atom": -0.92, "structure_is_from": "the Materials Project"}, {"formula": "NH4HCO3", "space_group": "Pccn", "share_of_atoms": 0.143, "formation_energy_eV_per_atom": -0.965, "structure_is_from": "the Materials Project"}, {"formula": "EuCO3", "space_group": "Pnma", "share_of_atoms": 0.107, "formation_energy_eV_per_atom": -2.442, "structure_is_from": "the Materials Project"}, {"formula": "EuSO4", "space_group": "Pnma", "share_of_atoms": 0.043, "formation_energy_eV_per_atom": -2.419, "structure_is_from": "the Materials Project"}, {"formula": "H2O", "space_group": "R-3", "share_of_atoms": 0.021, "formation_energy_eV_per_atom": -1.067, "structure_is_from": "the Materials Project"}], "energy_above_that_mixture_meV_per_atom": 177}, "measured": ["Measured at an unlisted temperature: a = 7.430 Å, b = 9.591 Å, c = 10.315 Å, α = 98.58°, β = 96.63° and γ = 93.82° (Sun et al., Journal of Solid State Chemistry, 2013; COD 1562524). The relaxed volume is 3.0% smaller. In the measured cell, the relaxed fractional coordinates put every atom but H within 0.25 Å of its measured place, and every H within 0.42 Å. A measured place of H is often rough, above all where it was found with X-rays, which hardly see H and put it too near the atom that it is bonded to."], "notes_on_the_results": {"notes": ["DFT reaches this structure both by itself and after a learned potential has taken the relaxation's first steps. No distortion of lower symmetry was looked for, except any that an order of spins or orbitals brings, so the crystal may be unstable against one.", "Through its 1 N and 8 O, Eu shares edges with 1 Eu and 1 S. Through its 3 O, S shares an edge with 1 Eu. That count leaves out C.", "The formation energy is relative to N₂ molecules, H₂ molecules, distorted bcc Eu (antiferromagnetic in r²SCAN+rVV10), graphite, O₂ molecules and orthorhombic S₈.", "Its Eu has a moment of about 6 μB, which marks it as trivalent, or nearly so. The real trivalent ion has no moment in its ground state, since its orbital moment, which is left out here, cancels its spin. r²SCAN+rVV10 also puts its one empty majority-spin 4f level at or just above the Fermi level, which closes any real gap or makes it far too narrow.", "The magnetic order is undecided, since the lowest states are too close to rank with confidence.", "Any gap is under 0.05 eV. Its Fermi level lies about 0.2 eV below a gap of about 2.9 eV, with 2 holes between them for every 70 atoms. A functional without exact exchange, or a high symmetry, can spread out a carrier that the real crystal traps. r²SCAN puts europium's filled 4f states too high, which often closes a gap, and then makes its magnetic order unreliable. In that functional the crystal's electrons nearly fill whole bands, so the real one may well be a semiconductor.", "r²SCAN+rVV10 can choose the wrong magnetic order in a metal."]}, "run_times": {"relaxation_and_ground_state": ["The learned potential PET-OMat, first guess at the structure, which DFT may not use (70 atoms): 44 s on 4 vCPUs (AMD EPYC).", "r²SCAN+rVV10 single point, 25 runs (spin-polarised): from 25 s (70 atoms, 18 k-points) to 4.5 min (140 atoms, 80 k-points) on 16 vCPUs (AMD EPYC), summing to 32 min.", "r²SCAN+rVV10 relaxation, 3 runs (70 atoms, spin-polarised): from 57 s (60 k-points, 2 steps) to 3.8 min (60 k-points, 12 steps) on 16 vCPUs (AMD EPYC), summing to 6.1 min.", "r²SCAN+rVV10 single point with band energies, 2 runs (70 atoms, 160 k-points, spin-polarised): 3.0 min (bands at 66 k-points) and 4.0 min (bands at 216 k-points) on 16 vCPUs (AMD EPYC).", "Together these used 12 vCPU-hours."]}}